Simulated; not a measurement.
{"material": "TiAl(101) on Zr-ended Zr₂SnC(0001) (211 MAX structure)", "family": "metal films on ceramics with which they would react", "design": {"metal": "TiAl(101)", "substrate": "Zr2SnC(0001):Zr"}, "interface": "TiAl(101) on Zr-ended Zr₂SnC(0001) (211 MAX structure)", "metal_structure": "L1₀", "model": "A clean film on a clean face, at 0 K. It is strained to a common cell with at least six of its atoms to a layer, and never to a smaller one or a multiple of that, even where the two lattices match, so it usually meets the face at many different sites. The work of adhesion is the work to part them, or twice the metal's surface energy if that is less. The contact angle follows from it by the Young–Dupré equation.", "method": "r²SCAN+rVV10 with PAW at 450 eV, in the DFT code. The learned potential PET-MAD searched for the face's reconstruction and the film's placing, and DFT relaxed the lowest that it found, with the ceramic's lower half held and the film's outer layers rigid. There is no dipole correction. Each material's crystal and surface energy, and an insulator's band edges, were calculated once beforehand, and aren't among this design's timed runs.", "check_against_measurements": {"summary": "This method failed its check. On 45 pairs that would react, changes in the work of adhesion were 1.3 J/m² from those of liquid drops, mostly read at second hand, where 0.45 was allowed and predicting none gives 0.94. Under half of the large changes had the right sign. The drops' works were divided by 0.78, for temperature. A real drop lies on the products of its reaction, while this film lies on the unreacted crystal. The angle was not scored, and the height and any barrier are unchecked.", "properties": {}}, "warnings": ["This face's ending names its highest atoms, or an ionic crystal's highest cation, which needn't make up its whole outer plane.", "The film is perfectly ordered, and none of its elements is let gather at a face. Its contact angle is only formal."], "work_of_adhesion_J_per_m2": 3.69, "work_to_part_J_per_m2": 3.69, "work_to_part_before_sides_relax_J_per_m2": 3.77, "work_to_part_by_PET_MAD_J_per_m2": 3.25, "given_back_as_sides_relax_J_per_m2": {"film": 0.06, "ceramic": 0.01}, "contact_angle_degrees": 37, "metal_surface_energy_J_per_m2": 2.05, "ceramic_surface_energy_mean_of_both_faces_J_per_m2": 2.14, "first_layer_above_highest_ceramic_atom_angstrom": 2.58, "first_layer_to_nearest_ceramic_atom": {"Al–Sn": {"least_angstrom": 7.55, "mean_angstrom": 7.58, "film_atoms": 7, "film_atoms_near_the_least": 7, "near_means_within_angstrom": 0.35}, "Al–Zr": {"least_angstrom": 2.94, "mean_angstrom": 2.97, "film_atoms": 7, "film_atoms_near_the_least": 7, "near_means_within_angstrom": 0.35}, "Al–C": {"least_angstrom": 3.76, "mean_angstrom": 3.91, "film_atoms": 7, "film_atoms_near_the_least": 7, "near_means_within_angstrom": 0.35}, "Ti–Sn": {"least_angstrom": 7.68, "mean_angstrom": 7.7, "film_atoms": 7, "film_atoms_near_the_least": 7, "near_means_within_angstrom": 0.35}, "Ti–Zr": {"least_angstrom": 2.8, "mean_angstrom": 2.91, "film_atoms": 7, "film_atoms_near_the_least": 7, "near_means_within_angstrom": 0.35}, "Ti–C": {"least_angstrom": 4.04, "mean_angstrom": 4.17, "film_atoms": 7, "film_atoms_near_the_least": 6, "near_means_within_angstrom": 0.35}}, "in_the_top_angstrom_of_a_cell_of_the_bare_face": "1 Zr", "area_angstrom2": 98.1, "film_principal_strains": [0.061, -0.0459], "angle_as_laid_between_film_shortest_in_plane_bond_and_face_shortest_repeat_degrees": 25.3, "k_mesh": [4, 2, 1], "crystals": ["Zr₂SnC is indexed in P63/mmc, with a = 3.366 Å, c = 14.620 Å, as DFT relaxed it. It started from the Materials Project's entry mp-4613, which PET-MAD relaxed first.", "TiAl is indexed in P4/mmm, with a = 2.806 Å, c = 4.057 Å, as DFT relaxed it. It started from the Materials Project's entry mp-1953, which PET-MAD relaxed first."], "structure_relaxed_by_PET_MAD": {"cell_angstrom": [[-5.048, 2.915, 0.0], [-8.414, -14.573, 0.0], [0.0, 0.0, 32.92]], "elements": ["Sn", "Sn", "Sn", "Sn", "Sn", "Sn", "Sn", "Sn", "Sn", "Sn", "Zr", "Zr", "Zr", "Zr", "Zr", "Zr", "Zr", "Zr", "Zr", "Zr", "C", "C", "C", "C", "C", "C", "C", "C", "C", "C", "Zr", "Zr", "Zr", "Zr", "Zr", "Zr", "Zr", "Zr", "Zr", "Zr", "Sn", "Sn", "Sn", "Sn", "Sn", "Sn", "Sn", "Sn", "Sn", "Sn", "Zr", "Zr", "Zr", "Zr", "Zr", "Zr", "Zr", "Zr", "Zr", "Zr", "C", "C", "C", "C", "C", "C", "C", "C", "C", "C", "Zr", "Zr", "Zr", "Zr", "Zr", "Zr", "Zr", "Zr", "Zr", "Zr", "Ti", "Ti", "Ti", "Ti", "Ti", "Ti", "Ti", "Al", "Al", "Al", "Al", "Al", "Al", "Al", "Ti", "Ti", "Ti", "Ti", "Ti", "Ti", "Ti", "Al", "Al", "Al", "Al", "Al", "Al", "Al", "Ti", "Ti", "Ti", "Ti", "Ti", "Ti", "Ti", "Al", "Al", "Al", "Al", "Al", "Al", "Al", "Ti", "Ti", "Ti", "Ti", "Ti", "Ti", "Ti", "Al", "Al", "Al", "Al", "Al", "Al", "Al"], "positions_angstrom": [[-10.097, -9.714, 5.5], [-8.414, -12.629, 5.5], [-8.414, -6.799, 5.5], [-6.731, -9.714, 5.5], [-6.731, -3.885, 5.5], [-5.049, -6.799, 5.5], [-5.049, -0.97, 5.5], [-3.366, -3.885, 5.5], [-11.78, -12.629, 5.5], [-1.683, -0.97, 5.5], [-8.414, -10.687, 8.073], [-11.779, -10.687, 8.073], [-6.731, -7.773, 8.073], [-10.096, -7.773, 8.073], [-5.048, -4.858, 8.073], [-8.414, -4.858, 8.073], [-3.365, -1.944, 8.073], [-6.731, -1.944, 8.073], [-1.683, 0.971, 8.073], [-5.048, 0.971, 8.073], [-6.731, -11.658, 9.316], [-10.097, -11.658, 9.316], [-5.048, -8.744, 9.316], [-8.414, -8.744, 9.316], [-3.366, -5.829, 9.316], [-6.731, -5.829, 9.316], [-1.683, -2.914, 9.316], [-5.048, -2.914, 9.316], [-0.0, 0.0, 9.316], [-3.366, 0.0, 9.316], [-10.096, -9.715, 10.563], [-8.414, -12.63, 10.563], [-8.414, -6.801, 10.563], [-6.731, -9.715, 10.563], [-6.731, -3.886, 10.563], [-5.048, -6.801, 10.563], [-5.048, -0.972, 10.563], [-3.366, -3.886, 10.563], [-3.366, 1.943, 10.563], [-1.683, -0.972, 10.563], [-8.408, -10.699, 12.987], [-11.77, -10.695, 12.989], [-6.724, -7.78, 12.987], [-10.088, -7.787, 12.986], [-5.042, -4.868, 12.989], [-8.409, -4.862, 12.989], [-3.359, -1.944, 12.991], [-6.726, -1.951, 12.99], [-1.675, 0.958, 12.989], [-5.043, 0.962, 12.99], [-10.091, -9.717, 15.426], [-8.406, -12.636, 15.428], [-8.413, -6.801, 15.42], [-6.73, -9.72, 15.416], [-6.736, -3.883, 15.427], [-5.059, -6.793, 15.428], [-5.054, -0.966, 15.432], [-3.368, -3.883, 15.423], [-3.36, 1.941, 15.423], [-1.677, -0.968, 15.433], [-11.774, -8.747, 16.636], [-10.084, -11.672, 16.644], [-10.104, -5.84, 16.632], [-8.409, -8.74, 16.628], [-8.423, -2.909, 16.631], [-6.742, -5.825, 16.648], [-6.733, 0.001, 16.658], [-5.053, -2.915, 16.644], [-5.034, 2.917, 16.647], [-3.368, 0.002, 16.639], [-8.418, -10.682, 17.916], [-11.736, -10.693, 17.926], [-6.721, -7.78, 17.936], [-10.096, -7.775, 17.922], [-5.042, -4.848, 17.929], [-8.458, -4.857, 17.907], [-3.371, -1.945, 17.904], [-6.745, -1.958, 17.933], [-1.688, 0.96, 17.932], [-5.036, 0.988, 17.93], [-12.331, -7.808, 20.596], [-12.845, -4.886, 20.594], [-12.355, -10.72, 20.637], [-16.781, -13.649, 20.666], [-16.982, -10.725, 20.579], [-16.598, -16.552, 20.574], [-16.177, -19.47, 20.635], [-10.175, -6.17, 20.372], [-18.812, -18.112, 20.382], [-14.998, -6.492, 20.362], [-14.532, -12.226, 20.411], [-14.76, -9.153, 20.394], [-14.253, -15.104, 20.412], [-19.076, -14.972, 20.41], [-14.372, -4.814, 22.77], [-17.918, -19.394, 22.793], [-14.081, -7.732, 22.778], [-13.625, -13.56, 22.77], [-13.877, -10.643, 22.791], [-18.415, -13.562, 22.809], [-18.212, -16.471, 22.762], [-11.822, -6.242, 22.81], [-20.468, -17.967, 22.832], [-11.579, -9.211, 22.832], [-16.149, -12.096, 22.836], [-16.389, -9.175, 22.813], [-15.899, -15.039, 22.829], [-15.669, -17.903, 22.825], [-10.913, -7.665, 25.112], [-19.567, -19.323, 25.112], [-15.72, -7.665, 25.112], [-15.24, -13.494, 25.112], [-15.48, -10.579, 25.112], [-14.999, -16.408, 25.112], [-19.807, -16.408, 25.112], [-13.437, -6.207, 25.112], [-22.091, -17.866, 25.112], [-13.196, -9.122, 25.112], [-17.764, -12.036, 25.112], [-12.956, -12.036, 25.112], [-17.523, -14.951, 25.112], [-17.283, -17.866, 25.112], [-12.468, -7.665, 27.42], [-12.709, -4.75, 27.42], [-12.228, -10.579, 27.42], [-16.796, -13.494, 27.42], [-17.036, -10.579, 27.42], [-16.555, -16.408, 27.42], [-21.363, -16.408, 27.42], [-10.185, -6.207, 27.42], [-18.839, -17.866, 27.42], [-14.993, -6.207, 27.42], [-14.512, -12.036, 27.42], [-14.752, -9.122, 27.42], [-14.271, -14.951, 27.42], [-19.079, -14.951, 27.42]]}, "structure_relaxed_by_DFT": {"cell_angstrom": [[-5.048, 2.915, 0.0], [-8.414, -14.573, 0.0], [0.0, 0.0, 32.92]], "elements": ["Sn", "Sn", "Sn", "Sn", "Sn", "Sn", "Sn", "Sn", "Sn", "Sn", "Zr", "Zr", "Zr", "Zr", "Zr", "Zr", "Zr", "Zr", "Zr", "Zr", "C", "C", "C", "C", "C", "C", "C", "C", "C", "C", "Zr", "Zr", "Zr", "Zr", "Zr", "Zr", "Zr", "Zr", "Zr", "Zr", "Sn", "Sn", "Sn", "Sn", "Sn", "Sn", "Sn", "Sn", "Sn", "Sn", "Zr", "Zr", "Zr", "Zr", "Zr", "Zr", "Zr", "Zr", "Zr", "Zr", "C", "C", "C", "C", "C", "C", "C", "C", "C", "C", "Zr", "Zr", "Zr", "Zr", "Zr", "Zr", "Zr", "Zr", "Zr", "Zr", "Ti", "Ti", "Ti", "Ti", "Ti", "Ti", "Ti", "Al", "Al", "Al", "Al", "Al", "Al", "Al", "Ti", "Ti", "Ti", "Ti", "Ti", "Ti", "Ti", "Al", "Al", "Al", "Al", "Al", "Al", "Al", "Ti", "Ti", "Ti", "Ti", "Ti", "Ti", "Ti", "Al", "Al", "Al", "Al", "Al", "Al", "Al", "Ti", "Ti", "Ti", "Ti", "Ti", "Ti", "Ti", "Al", "Al", "Al", "Al", "Al", "Al", "Al"], "positions_angstrom": [[-10.097, -9.714, 5.5], [-8.414, -12.629, 5.5], [-8.414, -6.799, 5.5], [-6.731, -9.714, 5.5], [-6.731, -3.885, 5.5], [-5.049, -6.799, 5.5], [-5.049, -0.97, 5.5], [-3.366, -3.885, 5.5], [-11.78, -12.629, 5.5], [-1.683, -0.97, 5.5], [-8.414, -10.687, 8.073], [-11.779, -10.687, 8.073], [-6.731, -7.773, 8.073], [-10.096, -7.773, 8.073], [-5.048, -4.858, 8.073], [-8.414, -4.858, 8.073], [-3.365, -1.944, 8.073], [-6.731, -1.944, 8.073], [-1.683, 0.971, 8.073], [-5.048, 0.971, 8.073], [-6.731, -11.658, 9.316], [-10.097, -11.658, 9.316], [-5.048, -8.744, 9.316], [-8.414, -8.744, 9.316], [-3.366, -5.829, 9.316], [-6.731, -5.829, 9.316], [-1.683, -2.914, 9.316], [-5.048, -2.914, 9.316], [-0.0, 0.0, 9.316], [-3.366, 0.0, 9.316], [-10.096, -9.715, 10.563], [-8.414, -12.63, 10.563], [-8.414, -6.801, 10.563], [-6.731, -9.715, 10.563], [-6.731, -3.886, 10.563], [-5.048, -6.801, 10.563], [-5.048, -0.972, 10.563], [-3.366, -3.886, 10.563], [-3.366, 1.943, 10.563], [-1.683, -0.972, 10.563], [-8.418, -10.674, 12.975], [-11.776, -10.672, 12.975], [-6.731, -7.754, 12.974], [-10.098, -7.761, 12.974], [-5.056, -4.842, 12.974], [-8.43, -4.839, 12.976], [-3.376, -1.926, 12.975], [-6.734, -1.926, 12.972], [-1.681, 0.984, 12.972], [-5.047, 0.99, 12.972], [-10.092, -9.696, 15.4], [-8.407, -12.615, 15.401], [-8.413, -6.776, 15.399], [-6.73, -9.696, 15.397], [-6.74, -3.864, 15.396], [-5.059, -6.773, 15.404], [-5.057, -0.946, 15.395], [-3.369, -3.859, 15.392], [-3.36, 1.967, 15.398], [-1.68, -0.95, 15.391], [-11.78, -8.722, 16.63], [-10.082, -11.652, 16.644], [-10.102, -5.822, 16.643], [-8.406, -8.712, 16.622], [-8.42, -2.874, 16.626], [-6.74, -5.797, 16.636], [-6.729, 0.027, 16.634], [-5.061, -2.896, 16.632], [-5.04, 2.936, 16.628], [-3.37, 0.028, 16.626], [-8.425, -10.651, 17.881], [-11.734, -10.666, 17.902], [-6.714, -7.75, 17.91], [-10.092, -7.759, 17.895], [-5.049, -4.819, 17.898], [-8.452, -4.816, 17.872], [-3.369, -1.914, 17.857], [-6.741, -1.921, 17.905], [-1.684, 0.972, 17.897], [-5.049, 1.008, 17.893], [-12.336, -7.854, 20.581], [-12.83, -4.933, 20.592], [-12.347, -10.769, 20.639], [-16.804, -13.698, 20.651], [-16.98, -10.764, 20.567], [-16.604, -16.59, 20.569], [-16.2, -19.532, 20.626], [-10.2, -6.2, 20.383], [-18.822, -18.131, 20.354], [-15.007, -6.512, 20.334], [-14.551, -12.251, 20.391], [-14.763, -9.182, 20.393], [-14.27, -15.118, 20.409], [-19.122, -14.987, 20.405], [-14.38, -4.833, 22.753], [-17.93, -19.413, 22.775], [-14.092, -7.755, 22.762], [-13.63, -13.582, 22.756], [-13.883, -10.664, 22.773], [-18.422, -13.582, 22.785], [-18.222, -16.492, 22.745], [-11.829, -6.264, 22.788], [-20.471, -17.995, 22.805], [-11.58, -9.243, 22.803], [-16.149, -12.134, 22.797], [-16.391, -9.198, 22.793], [-15.904, -15.06, 22.801], [-15.675, -17.928, 22.792], [-10.902, -7.67, 25.069], [-19.556, -19.328, 25.069], [-15.71, -7.67, 25.069], [-15.229, -13.499, 25.069], [-15.47, -10.584, 25.069], [-14.989, -16.414, 25.069], [-19.797, -16.414, 25.069], [-13.426, -6.212, 25.069], [-22.08, -17.871, 25.069], [-13.186, -9.127, 25.069], [-17.753, -12.042, 25.069], [-12.945, -12.042, 25.069], [-17.513, -14.956, 25.069], [-17.272, -17.871, 25.069], [-12.458, -7.67, 27.376], [-12.698, -4.755, 27.376], [-12.218, -10.584, 27.376], [-16.785, -13.499, 27.376], [-17.025, -10.584, 27.376], [-16.545, -16.414, 27.376], [-21.352, -16.414, 27.376], [-10.174, -6.212, 27.376], [-18.828, -17.871, 27.376], [-14.982, -6.212, 27.376], [-14.501, -12.042, 27.376], [-14.742, -9.127, 27.376], [-14.261, -14.956, 27.376], [-19.069, -14.956, 27.376]]}, "notes_on_the_results": {"warnings": ["By PET-MAD's energies of known phases, these two would react, by 0.05 eV an atom. This is their contact before any new phase has grown."]}, "run_times": ["search of a film's placings with PET-MAD (136 atoms): 84 s on 16 vCPUs (AMD EPYC).", "r²SCAN+rVV10 relaxation of a slab, 5 runs (56 to 136 atoms): 50 to 525 s each on 16 vCPUs (Intel Xeon)."]}